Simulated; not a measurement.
{"property": "core-level binding energies and their shifts (XPS)", "surface": "fluorinated monoclinic HfO₂(001), with 7.6 bridging F per nm²", "species": "SiF4 (silicon tetrafluoride), adsorbed whole. Its Si is bonded to 1 O of the surface; 2 of its F are each bonded to 1 Hf of the surface.", "structure_from": "r²SCAN+rVV10 in our DFT code relaxed it, after a search with a learned potential. It's the lowest structure found in which the adsorbate stays whole, but the search also met a lower product of a reaction. In that functional it lies at -1.19 eV from the clean slab and the free adsorbate.", "series": ["Core levels after adsorption of the compounds SiX4 on fluorinated monoclinic HfO₂(001), with 7.6 bridging F per nm², changing the ligands", "Core levels after adsorption of SiF4 on monoclinic HfO₂(001), changing how the surface is ended"], "slab": "The slab was cut from the bulk crystal, with 4 trilayers, of which the lowest is held. Water was split on it, at places that were sought with the learned potential PET-MAD and ranked in r²SCAN+rVV10, and each OH was then replaced by F. Its back has the same ending, which is held too. Here its cell has 20 F, 56 O, 32 Hf and Si in all, on 1.06 nm², which makes 0.95 of the added species per nm². A form in which half of the F have changed places with O is lower by about 0.01 eV for each F. The clean face is metastable, as a rearranged form of a slab of 104 atoms lies about 0.2 eV lower in r²SCAN+rVV10.", "definition": "A binding energy is the energy that takes one electron out of that atom's core shell, with the other electrons relaxed and the nuclei held, as in the main line of an X-ray photoelectron spectrum (XPS). It counts from the clean face's vacuum level, with the substrate's own lines held where they are on the clean face, as spectra are aligned in practice. A measured spectrum counts from the sample's Fermi level, and so lies several eV lower, so it's the distances between the lines here, the substrate's included, that compare with one. A shift is this line less the other, so that a positive one is a higher binding energy. Its initial-state part is the change in the depth of the shell's Kohn–Sham level without a hole, and its final-state part is the rest, which is negative where the hole is better screened. Satellites, multiplets and vibrations are left out.", "method": "Plane-wave PAW DFT in VASP 6.6.1, in r²SCAN, HSE06 and PBEsol, all on that one structure, with a cutoff of 450 eV, real-space projectors, Gaussian smearing of 0.05 eV, the Γ point, and the Coulomb kernel cut off across the vacuum. The PAW files are F, O, Hf_sv_GW and Si_GW. Each energy is the difference of two self-consistent total energies, with and without the hole (ΔSCF). The hole is spherical and has no spin, and the rest of the core is frozen. The runs have no spin. The electron leaves the slab. Our own classical correction turns the thin slab, with a hole in every cell, into a thick solid with one hole. It treats the hole as a charge in a layered dielectric (after Komsa and Pasquarello, Phys. Rev. Lett. 110, 095505, 2013), whose permittivity is the slab's own answer to a field in r²SCAN. With a hole the bands' fillings are held, with few or no empty bands, so VASP's warnings of too few bands and of their order are expected. The energy is minimised until a step gains under 3 meV, or for at most 16 steps (twice, if those still gain over 30), in PBEsol from the ground state's orbitals, and then in each other functional from the last one's. That aims at the state which grows out of the ground state, though where the hole pulls an empty level down, electrons can drift into it. Charges are Bader's, from critic2, and count the hole's own. They're only a rough guide to a shift, since a hole makes its atom's basin swell, and the border between two atoms of one element moves easily. So a species' gain of Bader electrons overstates what the hole draws from the slab, most of all where its atom is bonded to the surface. A bond here is a distance within about 0.4 Å of the sum of two covalent radii.", "scale": "The calculation gives only differences, so each functional is made to match one measured line of each element, which no shift depends on: Si 2p3/2 at 107.1 eV in SiH4 gas (our estimate from the 107.3 eV that Ozaki et al., 2016 give for Si 2p, which we take for the doublet's centre); F 1s at 694.31 eV in HF gas (as given by Beach, 1985); Hf 4f7/2 at 14.2 eV from the Fermi level in hafnium (as given by the X-Ray Data Booklet), with HSE06 made to match r²SCAN on HfCl4 gas instead; O 1s at 539.9 eV in H2O gas (as given by Ozaki et al., 2016). ", "known_errors": "Our lab check was on OH, water and small molecules on oxides, half of them on TiO₂. r²SCAN missed 14 measured shifts between two lines of one element in one sample by 0.30 eV on average, or 11% of their mean size (HSE06 by 0.31 eV and PBEsol by 0.29 eV), and by 1.1 at most, and had the right sign in 14 of the 14 of 0.2 eV or more. It missed 4 distances between lines of unlike elements by 0.34 eV on average, or 0.16% (HSE06 by 0.26 eV and PBEsol by 0.53 eV), and by 0.5 at most. That met our own marks. It had no case like this one, with such a species on this sort of substrate, so these values' errors may be larger. A transition metal's own line in a compound is less sure: r²SCAN missed 6 measured shifts of Ti, Cr, Fe and Co between gases by 0.45 eV on average, or 18% (HSE06 by 0.30 eV). The scale of Hf is set in a metallic crystal, and carries over to other materials less well. On such scales r²SCAN's binding energies of gases were off from measurements by -0.1 to +0.1 eV for Sn, -1.2 to -0.3 eV for Ti, -1.1 to -0.3 eV for Cr, +0.3 to +0.4 eV for Fe and +0.2 to +0.9 eV for Co (at most 0.3%), and no other element was tested. A distance between such a line and another element's has that error too, and shifts between like compounds should be surer. On the molecules by which we chose the PAW files, r²SCAN's shifts differed on average from those of all-electron PySCF, whose whole core relaxes, by 0.18 eV for Si (7%; 6 molecules; 0.11 eV in the final-state part alone), 0.03 eV for F (3%; 8 molecules; 0.01 eV in the final-state part alone), 0.04 eV for Hf (2%; 3 molecules; 0.25 eV in the final-state part alone) and 0.03 eV for O (2%; 8 molecules; 0.05 eV in the final-state part alone). In tests on a few insulators and semiconductors, a line moved by 0.03 eV on average and 0.16 at most with the holes twice as far apart, at the same coverage (21 holes, in PBEsol); by 0.03 eV on average and 0.10 at most with a thicker slab (9 holes, in PBEsol); by 0.01 eV on average and 0.08 at most with a finer k-mesh (15 holes, in PBEsol); by 0.03 eV on average and 0.13 at most with a cutoff of 600 eV and exact projectors (9 holes, in r²SCAN). Between our thin slabs of one compound, the distance of the substrate's own lines from each other varies by up to about 0.4 eV (0.7 in SrTiO₃). No shift of a surface species from a free molecule was checked against measurements, and such a one also has the error of the face's vacuum level. The lines are for this coverage, and include the field of the species in the other cells. In three PBEsol tests outside metals, a quarter of the coverage moved a line by 0.14 to 0.37 eV, or 14 to 27% of the species' change to the vacuum level. A line also depends on its structure: bonds 0.02 Å shorter moved one molecule's Hf 4f by 0.22 eV.", "substrate": {"about": "Its own lines are of a hole on one atom near the clean slab's middle, which is only 5 Å under its outermost atoms, moved by their initial-state shifts to the mean of that element's atoms there.", "binding_energy_eV": {"Hf 4f7/2": {"r²SCAN": 22.56, "HSE06": 22.59, "PBEsol": 22.15}, "O 1s": {"r²SCAN": 536.44, "HSE06": 536.48, "PBEsol": 536.52}}, "standard_deviation_of_those_atoms'_levels_in_r²SCAN_eV": {"Hf": 0.04, "O": 0.17}, "electronic_permittivity_in_the_slab's_middle_in_r²SCAN": 4.3, "change_of_the_vacuum_level_from_the_clean_face's_in_r²SCAN_eV": 0.6}, "lines": [{"line": "Si 2p3/2", "atom": "Si1", "which_is": "Si in SiF4, bonded to 4 F, and to O of the surface", "atoms_like_it_with_itself": 1, "bond_lengths_ang": {"F": [1.57, 1.57, 1.78, 1.83], "surface O": [1.66]}, "height_over_the_clean_face's_outermost_heavy_atom_ang": 1.2, "binding_energy_eV": {"r²SCAN": 109.8, "HSE06": 109.93, "PBEsol": 109.45}, "shifts": [{"from": "free SiF4's Si bonded to 4 F", "eV": {"r²SCAN": -2.07, "HSE06": -2.04, "PBEsol": -2.14}, "initial-state_part_in_r²SCAN_eV": -0.12, "final-state_part_in_r²SCAN_eV": -1.95}], "in_r²SCAN": {"bader_charge_without_and_with_the_hole_e": [3.27, 3.54], "species'_gain_of_bader_electrons_with_the_hole": 0.29, "correction_for_the_hole's_images_already_included_eV": 3.27}}, {"line": "F 1s", "atom": "F2", "which_is": "F in SiF4, bonded to Si, and to Hf of the surface", "atoms_like_it_with_itself": 2, "bond_lengths_ang": {"Si": [1.83], "surface Hf": [2.23]}, "height_over_the_clean_face's_outermost_heavy_atom_ang": 1.2, "binding_energy_eV": {"r²SCAN": 691.46, "HSE06": 691.44, "PBEsol": 691.39}, "shifts": [{"from": "free SiF4's F bonded to Si", "eV": {"r²SCAN": -3.11, "HSE06": -3.12, "PBEsol": -3.13}, "initial-state_part_in_r²SCAN_eV": -0.85, "final-state_part_in_r²SCAN_eV": -2.26}], "in_r²SCAN": {"bader_charge_without_and_with_the_hole_e": [-0.8, -0.02], "species'_gain_of_bader_electrons_with_the_hole": 0.17, "range_of_the_like_atoms'_initial-state_shifts_from_this_one_eV": [0.0, 0.22], "correction_for_the_hole's_images_already_included_eV": 3.25}}, {"line": "F 1s", "atom": "F3", "which_is": "F in SiF4, bonded to Si", "atoms_like_it_with_itself": 2, "bond_lengths_ang": {"Si": [1.57]}, "height_over_the_clean_face's_outermost_heavy_atom_ang": 2.1, "binding_energy_eV": {"r²SCAN": 692.18, "HSE06": 692.16, "PBEsol": 692.1}, "shifts": [{"from": "free SiF4's F bonded to Si", "eV": {"r²SCAN": -2.39, "HSE06": -2.4, "PBEsol": -2.43}, "initial-state_part_in_r²SCAN_eV": -1.0, "final-state_part_in_r²SCAN_eV": -1.39}], "in_r²SCAN": {"bader_charge_without_and_with_the_hole_e": [-0.81, 0.01], "species'_gain_of_bader_electrons_with_the_hole": 0.13, "range_of_the_like_atoms'_initial-state_shifts_from_this_one_eV": [0.0, 0.15], "correction_for_the_hole's_images_already_included_eV": 3.44}}, {"line": "Hf 4f7/2", "atom": "Hf4", "which_is": "surface Hf bonded to 4 O and 2 F, and to F of the species", "atoms_like_it_with_itself": 1, "bond_lengths_ang": {"O": [1.92, 2.05, 2.17, 2.36], "F": [2.1, 2.16], "species F": [2.28]}, "height_over_the_clean_face's_outermost_heavy_atom_ang": -0.9, "binding_energy_eV": {"r²SCAN": 22.96, "HSE06": 23.01, "PBEsol": 22.54}, "shifts": [{"from": "the substrate's own line", "eV": {"r²SCAN": 0.4, "HSE06": 0.42, "PBEsol": 0.39}, "initial-state_part_in_r²SCAN_eV": 0.05, "final-state_part_in_r²SCAN_eV": 0.35}], "in_r²SCAN": {"bader_charge_without_and_with_the_hole_e": [2.7, 2.88], "correction_for_the_hole's_images_already_included_eV": 2.87}}, {"line": "Hf 4f7/2", "atom": "Hf5", "which_is": "surface Hf bonded to 4 O and 2 F, and to F of the species", "atoms_like_it_with_itself": 1, "bond_lengths_ang": {"O": [2.02, 2.08, 2.08, 2.27], "F": [2.07, 2.12], "species F": [2.23]}, "height_over_the_clean_face's_outermost_heavy_atom_ang": -1.0, "binding_energy_eV": {"r²SCAN": 23.44, "HSE06": 23.52, "PBEsol": 22.97}, "shifts": [{"from": "the substrate's own line", "eV": {"r²SCAN": 0.88, "HSE06": 0.93, "PBEsol": 0.83}, "initial-state_part_in_r²SCAN_eV": 0.56, "final-state_part_in_r²SCAN_eV": 0.32}], "in_r²SCAN": {"bader_charge_without_and_with_the_hole_e": [2.72, 2.88], "correction_for_the_hole's_images_already_included_eV": 2.87}}, {"line": "O 1s", "atom": "O6", "which_is": "surface O bonded to 2 Hf, and to Si of the species", "atoms_like_it_with_itself": 1, "bond_lengths_ang": {"Hf": [2.08, 2.08], "species Si": [1.66]}, "height_over_the_clean_face's_outermost_heavy_atom_ang": -0.4, "binding_energy_eV": {"r²SCAN": 537.55, "HSE06": 537.63, "PBEsol": 537.56}, "shifts": [{"from": "the substrate's own line", "eV": {"r²SCAN": 1.11, "HSE06": 1.15, "PBEsol": 1.05}, "initial-state_part_in_r²SCAN_eV": 0.24, "final-state_part_in_r²SCAN_eV": 0.87}], "in_r²SCAN": {"bader_charge_without_and_with_the_hole_e": [-1.43, -0.84], "correction_for_the_hole's_images_already_included_eV": 2.99}}], "agreement_of_the_functionals": {"shifts_whose_sign_they_agree_on": 6, "shifts_whose_sign_they_disagree_on": 0, "their_mean_span": "0.07 eV, or 4% of the shifts' mean size"}, "clean_face's_top_atoms'_binding_energies_in_r²SCAN_eV": ["F bonded to 2 Hf, 0.0 Å deep: 690.91", "Hf bonded to 4 O and 2 F, 1.1 Å deep: 22.73", "O bonded to 2 Hf, 0.2 Å deep: 535.68", "Hf bonded to 5 O and 2 F, 1.4 Å deep: 22.87", "O bonded to 3 Hf, 1.7 Å deep: 536.38", "O bonded to 4 Hf, 2.5 Å deep: 536.84", "F bonded to 2 Hf, 0.6 Å deep: 691.46"], "structure": {"about": "In Å, with z along the outward normal. The atoms with lines are numbered, and the rest of the species and the slab's nearest atoms follow.", "cell_ang": [[10.179, 0.0, 0.0], [0.0, 10.368, 0.0], [0.0, 0.0, 23.0]], "atoms": ["Si1 0.00 0.00 0.00", "F2 1.81 -0.22 -0.07", "F3 -0.17 -1.30 0.86", "Hf4 -3.02 -0.56 -2.17", "Hf5 2.01 -0.62 -2.25", "O6 0.27 0.31 -1.61", "F -1.73 0.02 -0.39", "F 0.00 1.30 0.87", "O -4.41 0.53 -1.43", "O 3.26 0.82 -2.90", "O -1.84 0.86 -3.06", "F 3.66 -1.82 -1.86", "O 1.49 -2.05 -3.67", "Hf -0.15 1.97 -2.79", "F -4.08 -2.08 -1.17", "F 1.03 -2.23 -1.27", "F -1.41 -1.98 -1.93", "O -3.60 -2.07 -3.63", "O 0.97 0.46 -3.96", "O -4.16 0.45 -3.97", "F 1.08 2.87 -1.37", "Hf -5.16 1.89 -2.61", "Hf -5.11 -3.26 -2.59", "Hf -0.03 -3.37 -2.66", "Hf 2.55 1.54 -4.90", "Hf -2.59 1.52 -4.92", "F -1.42 3.38 -1.90", "Hf 0.33 -1.08 -5.32"]}, "run_times": ["the ground state of a slab in VASP, in PBEsol and then r²SCAN and then HSE06, with its answer to a field (109 atoms): 2,153 s on 16 vCPUs (Intel Xeon).", "a core hole of a slab in VASP, in PBEsol and then r²SCAN and then HSE06, 6 runs (109 atoms): 1,235 to 1,833 s each on 16 vCPUs (AMD EPYC, Intel Xeon)."]}